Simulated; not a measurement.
{"formula": "MgTi6Pd12", "space_group": "R-3", "property": "Bader charges", "method": {"name": "r²SCAN, with Bader's analysis of the density", "program": "our DFT code", "known_error": "In our tests on over 100 crystals, our DFT code's and VASP's mean charges of an element differed by 0.01 e in the median, and by about 0.3 e at most, in perchlorates, where our DFT code's match a calculation with all the electrons."}, "notes": ["Sites are numbered by element in the order of the structure's list, and are given only where an element's atoms differ by 0.05 e or more.", "A Bader charge is not an oxidation state: in a salt it's usually smaller, and in an alloy it also counts how the atoms share the space.", "Our own script averages the atoms' charges, and gives any maximum of the density on a bond between two like atoms of a non-metal or metalloid to those atoms.", "Electrons between the atoms, as in an electride, count as an atom's unless the density has a maximum there."], "caution": "The crystal's structure or ground state is in some doubt; see the notes after the results.", "values": {"mean_charges_e": {"Mg": 1.61, "Ti": 1.37, "Pd": -0.82}, "charges_of_unlike_sites_e": {"Pd1": -0.74, "Pd2": -0.9}, "mean_basin_volumes_Å3": {"Mg": 5.5, "Ti": 10.4, "Pd": 18.5}}, "structure": {"cell": {"a": 12.175, "c": 6.783}, "sites": [["Mg", "3a", 0, 0, 0], ["Ti", "18f", 0.0213, 0.2634, 0.3453], ["Pd", "18f", 0.0077, 0.1389, 0.6647], ["Pd", "18f", 0.0647, 0.5591, 0.6719]], "relaxed_in": "r²SCAN", "starting_structure": "a calculated one from the Alexandria database"}, "ground_state": {"method": "r²SCAN", "program": "our DFT code", "energy_above_hull_meV_per_atom": 83, "magnetic_order": "antiferromagnetic", "kind_of_order_is_decided_in_this_method": false}, "notes_on_the_results": {"notes": ["The remaining notes are on the crystal's structure and ground state.", "The magnetic order is undecided, since the lowest states are too close to rank with confidence. DFT often gives a metal weak moments that the real one lacks, so this one's may not be real."]}, "run_times": {"this_property": ["Our DFT code, r²SCAN single point with Bader charges (19 atoms, 320 k-points, spin-polarised): 4.4 min on 16 vCPUs (Intel Xeon)."]}}